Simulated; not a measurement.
{"formula": "K2TeO3", "space_group": "P-3", "property": "point defect", "of": {"defect": "Ba on K's site", "site": ["K", "1a", 0, 0, 0]}, "method": {"name": "HSE06 supercell at one k-point, with the atoms held where r²SCAN left them after a search in PBEsol, and corrected for its size", "program": "VASP 6.6.1, with our DFT code for the band gap and the permittivities, and pydefect 0.10.1 for the correction"}, "notes": ["Only the nearest neighbours are listed, so longer bonds may be left out.", "The remaining notes are on the crystal's structure and ground state.", "The gap in r²SCAN is typically 20 to 30% too narrow, by our tests."], "caution": "Some of these results are doubtful; see the notes after them.", "structure": {"cell": {"a": 6.293, "c": 7.045}, "sites": [["K", "1a", 0, 0, 0], ["K", "1b", 0, 0, 0.5], ["K", "2d", "1/3", "2/3", 0.1211], ["Te", "2d", "1/3", "2/3", 0.6419], ["O", "6g", 0.1058, 0.3792, 0.7635]], "relaxed_in": "r²SCAN", "starting_structure": "a measured one from the Crystallography Open Database"}, "values": {"host_band_gap_eV": 4.76, "stable_charges": [1, 0], "further_charges_may_be_stable": true, "transition_levels": [{"charges": "+1/0", "above_valence_band_eV": null, "below_conduction_band_eV": null}]}, "ground_state": {"method": "r²SCAN", "program": "our DFT code", "energy_above_hull_meV_per_atom": 0, "magnetic_order": "none"}, "notes_on_the_results": {"notes": ["Charges from +1 to −1 were calculated, in a supercell of 72 atoms whose images lie 10.9 Å apart. There, at one mean-value k-point, away from Γ, VASP relaxed eleven defect structures with PBEsol, and then, with r²SCAN, the best at each charge that the defect held. A relaxation stops, often at its first step in the second functional, once it is predicted to gain under 4 meV more in the first or 8 meV in the second, and that gain is counted. One that runs out of steps may have up to 50 meV left. The size correction (after Kumagai and Oba) uses a static permittivity of 5.6 to 7.1 by axis. Of three sites it is on the one that is lowest at a charge of +1, by 0.15 and 0.22 eV in PBEsol. Its other charges were started only there, and on another site its levels may differ.", "VASP then ran HSE06 on two of the defect's structures and on the perfect cell, with the atoms held. Those are the states that were stable in r²SCAN or might become so, and the hybrid hasn't tested any other charge. The valence-band top is the perfect cell's highest level, moved by r²SCAN's step from its k-point to the true top, and the gap of 4.8 eV is HSE06's by our DFT code. These values leave out spin–orbit coupling, which hardly changes the ground state's gap.", "As the Fermi level rises through the gap, the defect's charge goes from +1 to 0. (+1/0) isn't settled: at a charge of 0, the study in r²SCAN, with self-interaction taken out, traps its electron, and the hybrid binds it less than that study does, and by under 0.6 eV if at all, on a structure from that study. It isn't known whether the defect can turn negative.", "Counting from the valence-band top, the study from r²SCAN's energies, in the same gap, has (+1/0) at 3.58 eV. That study's energy at a charge of 0 isn't plain r²SCAN's, whose self-interaction tends to spread a carrier. The trapped electron's energy is taken from its orbital, as calculated in the same structure without that carrier. Not all of that study's levels are settled.", "At a charge of +1, it has 6 O at 2.65 Å, where K had 6 O at 2.71 Å.", "With self-interaction taken out, the study in r²SCAN traps an electron 1.17 eV from the conduction-band bottom, at a charge of 0. Methods can differ by half an eV or more on such a carrier, even on one structure.", "At a charge of −1 the extra electrons spread widely from each of the search's usual starting structures that settled in PBEsol, whose conduction band lies too low. So three distorted starting structures were relaxed again at a k-point where that band lies 0.24 eV higher. None gave a settled structure with those electrons localised in the gap. A DX centre isn't ruled out.", "These further numbers aren't settled. A state at a charge of 0 isn't counted, since a carrier is bound less than in r²SCAN with its self-interaction taken out. If it is counted, then by HSE06's own states, at +1 and 0, (+1/0) lies 0.41 eV below the conduction-band bottom.", "No starting structure put a second electron into the first one's distortion, so a state with two may lie lower than any here, which would deepen its level or add one.", "HSE06 often makes so wide a gap too narrow, by a few tenths of an eV or, in the widest, by over 2 eV, so levels may lie further from one edge or both than is given, and one just inside the true gap may be missed.", "Another form of this crystal is 3 meV per atom lower, so this one may be unstable to a distortion that this supercell can't hold."], "on_the_method": {"known_error": "Twenty donors' levels were 0.13 eV from measured ones on average, but the eight deeper than 0.1 eV were 0.3 off and the worst 1.2."}}, "run_times": {"this_property": ["Our DFT code, r²SCAN single point (12 atoms, 4×4×4 k-mesh): 8 s on 4 vCPUs (AMD EPYC).", "Our DFT code, HSE06 single point with band energies (12 atoms, 3×3×3 k-mesh, bands at 3 k-points): 43 s on 16 vCPUs (AMD EPYC).", "Our DFT code, r²SCAN single point with band energies (12 atoms, 81 k-points, bands at 4 k-points): 9 s on 4 vCPUs (AMD EPYC).", "Our DFT code, r²SCAN DFPT Γ-point phonons, permittivity and Born charges with their ground state (12 atoms, 4×4×4 k-mesh, further k-points of its own for the field's response): 24 s on 16 vCPUs (AMD EPYC).", "pydefect, finite-size charge corrections, 18 runs: 2 to 4 s each on 4 vCPUs (AMD EPYC), summing to 43 s.", "Its runs, timed or not, include those on the perfect crystal, and the semilocal search for the defect's structures."]}}